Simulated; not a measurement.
{"material": "amorphous Ti₀.₈Nb₀.₂O₂.₁ on SiGe₃", "family": "amorphous insulators on silicon, germanium and other cubic channels", "design": {"channel": "SiGe3", "host": "Ti", "guest": "Nb", "share": 0.2, "nitrogen": 0}, "what": "one periodic stack of amorphous Ti₀.₈Nb₀.₂O₂.₁ and SiGe₃(001), with two interfaces", "formula": "Nb8Ti32Ge64O100Si24", "method": "A stack is periodic, with two abrupt interfaces on SiGe₃(001), and has no native oxide, interlayer, hydrogen or fixed charge. The insulator has just enough extra anions to take the electrons of the faces' cut bonds. The channel is an unstrained, ordered cell of eight atoms, and not a random alloy. The insulator was melted and quenched between the faces by the learned potential PET-MAD, with every mass set to 25 u, under restraints that keep the channel whole, its back bonds free of anions, the anions apart and the film unpolarised. Then r²SCAN relaxed it for up to about eight steps at one k-point, with the channel's inner planes held, and lined up the two sides by the potentials at their atoms. The insulator's edges are medians over 6 cells of the glass alone, which PET-MAD quenched and r²SCAN relaxed. They are from PBE0 with 1/ε∞ of exact exchange, in one snapshot of PET-MAD's zero-point and 300 K vibrations. The channel's edges are HSE06's at r²SCAN's lattice, with the valence edge raised as spin–orbit coupling raises r²SCAN's. The code is our DFT code, but for the channel's lattice and spin–orbit shift and the glass's ε∞, which are VASP's.", "check_against_measurements": {"summary": "This method failed its check, against internal photoemission from one group on 12 channels and photoemission from seven groups on silicon. Between channels, a change in the insulator's conduction edge over the channel's valence edge was 0.68 eV off (root mean square), where 0.5 was allowed and predicting no change gives 0.70. A change of insulator was 0.69 eV off for electrons, against 0.64, and 0.87 for holes, against 0.92. Without silica, both were about twice as far off as predicting no change. Against internal photoemission, the conduction edges of insulators other than silica lay 0.5 eV too low on silicon, on average, and 0.5 eV too high on germanium. Barriers for holes were 0.7 eV too high on average, and Al₂O₃'s and HfO₂'s on silicon 0.9 to 2.3 eV too high. Nine of the alloy channels weren't compared, SiGe among them. The channel's gap, which the barrier for electrons subtracts, is unchecked, as are the density, the permittivity and the bonds.", "properties": {}}, "caveats": ["The potential feels no long-range field, and it sets where the ions near the interface end up, and so the interface's dipole. Melting eight pairs again in r²SCAN moved their mean barriers by up to 0.7 eV, and the standard errors leave that out.", "A stack has a gap if r²SCAN gives it over 0.3 eV at its one k-point. The others are averaged in, and the mean is unsound if they are the majority.", "By our own rule, a cell is partly crystallised if its cations' strongest Bragg peak is over half a perfect crystal's. Glassy ones have 0.15 to 0.4 of it, and some lie between.", "The hybrid's gaps of these glasses can miss those of real films by about 2 eV either way. Silica's is 9.9 eV against a measured 8.9 (Afanas'ev and Stesmans, 2000)."], "this_stack": {"electron_barrier_ev": 0.292, "hole_barrier_ev": 3.561, "r2scan_gap_at_one_k_point_ev": 0.467}, "mean_of_all_stacks": {"electron_barrier_ev": 0.629, "hole_barrier_ev": 3.224, "percent_with_a_gap": 100.0}, "partly_crystallised": false, "strongest_bragg_peak_of_the_cations": 0.223, "mean_atom_of_the_channel_faces": {"bonds_to_insulator_anions": 2.0, "bonds_to_insulator_cations": 0.062, "bonds_along_the_face": 0.0, "share_with_under_four_bonds": 0.125}, "largest_force_left_ev_angstrom": 0.077, "quench_ps": 14.1, "structure_from_learned_potential": {"lattice_angstrom": [[11.229, 0.0, 0.0], [0.0, 11.229, 0.0], [0.0, 0.0, 32.61]], "sites_fractional": [["Ge", 0.0279, 0.9933, 0.4325], ["Ge", 0.2107, 0.23, 0.4341], ["Ge", 0.9667, 0.4985, 0.4339], ["Ge", 0.2238, 0.7036, 0.4319], ["Ge", 0.5426, 0.0571, 0.428], ["Ge", 0.7632, 0.2654, 0.4236], ["Ge", 0.5149, 0.5103, 0.4285], ["Ge", 0.7082, 0.728, 0.4218], ["Ge", 0.3686, 0.1341, 0.39], ["Ge", 0.3721, 0.6169, 0.3863], ["Ge", 0.8818, 0.1131, 0.3892], ["Ge", 0.8628, 0.6211, 0.3833], ["Si", 0.1089, 0.3792, 0.3916], ["Si", 0.1379, 0.8654, 0.3878], ["Si", 0.6273, 0.3793, 0.3835], ["Si", 0.6175, 0.8886, 0.3854], ["Si", 0.254, 0.9979, 0.3463], ["Si", 0.2422, 0.4917, 0.3466], ["Si", 0.7516, 0.9985, 0.3449], ["Si", 0.7463, 0.498, 0.3415], ["Ge", 0.001, 0.2481, 0.346], ["Ge", 0.0004, 0.751, 0.3456], ["Ge", 0.497, 0.2527, 0.3447], ["Ge", 0.4955, 0.7532, 0.3452], ["Ge", 0.1264, 0.1236, 0.3013], ["Ge", 0.3736, 0.3764, 0.3013], ["Ge", 0.1264, 0.6236, 0.3013], ["Ge", 0.3736, 0.8764, 0.3013], ["Ge", 0.6264, 0.1236, 0.3013], ["Ge", 0.8736, 0.3764, 0.3013], ["Ge", 0.6264, 0.6236, 0.3013], ["Ge", 0.8736, 0.8764, 0.3013], ["Ge", 0.0014, 0.9986, 0.2573], ["Ge", 0.2486, 0.2514, 0.2573], ["Ge", 0.0014, 0.4986, 0.2573], ["Ge", 0.2486, 0.7514, 0.2573], ["Ge", 0.5014, 0.9986, 0.2573], ["Ge", 0.7486, 0.2514, 0.2573], ["Ge", 0.5014, 0.4986, 0.2573], ["Ge", 0.7486, 0.7514, 0.2573], ["Ge", 0.3736, 0.1236, 0.2143], ["Ge", 0.3736, 0.6236, 0.2143], ["Ge", 0.8736, 0.1236, 0.2143], ["Ge", 0.8736, 0.6236, 0.2143], ["Si", 0.1264, 0.3764, 0.2143], ["Si", 0.1264, 0.8764, 0.2143], ["Si", 0.6264, 0.3764, 0.2143], ["Si", 0.6264, 0.8764, 0.2143], ["Si", 0.2486, 0.9986, 0.1722], ["Si", 0.2486, 0.4986, 0.1722], ["Si", 0.7486, 0.9986, 0.1722], ["Si", 0.7486, 0.4986, 0.1722], ["Ge", 0.0014, 0.2514, 0.1722], ["Ge", 0.0014, 0.7514, 0.1722], ["Ge", 0.5014, 0.2514, 0.1722], ["Ge", 0.5014, 0.7514, 0.1722], ["Ge", 0.1264, 0.1236, 0.1291], ["Ge", 0.3736, 0.3764, 0.1291], ["Ge", 0.1264, 0.6236, 0.1291], ["Ge", 0.3736, 0.8764, 0.1291], ["Ge", 0.6264, 0.1236, 0.1291], ["Ge", 0.8736, 0.3764, 0.1291], ["Ge", 0.6264, 0.6236, 0.1291], ["Ge", 0.8736, 0.8764, 0.1291], ["Ge", 0.9997, 0.003, 0.0851], ["Ge", 0.2499, 0.2476, 0.0838], ["Ge", 0.0015, 0.5016, 0.0824], ["Ge", 0.2513, 0.748, 0.0861], ["Ge", 0.4929, 0.0045, 0.086], ["Ge", 0.7514, 0.2504, 0.0837], ["Ge", 0.5079, 0.4959, 0.0832], ["Ge", 0.753, 0.7474, 0.0861], ["Ge", 0.3671, 0.1185, 0.0386], ["Ge", 0.3686, 0.6127, 0.0421], ["Ge", 0.8709, 0.1179, 0.0395], ["Ge", 0.849, 0.6079, 0.0386], ["Si", 0.135, 0.3753, 0.0404], ["Si", 0.1305, 0.8804, 0.0463], ["Si", 0.6324, 0.3721, 0.0384], ["Si", 0.6238, 0.8769, 0.0495], ["Si", 0.2695, 0.9632, 0.9987], ["Si", 0.283, 0.464, 0.9974], ["Si", 0.7113, 0.0135, 0.0051], ["Si", 0.7709, 0.4221, 0.9842], ["Ge", 0.9932, 0.2619, 0.9979], ["Ge", 0.0098, 0.7343, 0.0141], ["Ge", 0.504, 0.2409, 0.9982], ["Ge", 0.4869, 0.7654, 0.0083], ["O", 0.2025, 0.3778, 0.8008], ["Ti", 0.9067, 0.7581, 0.4889], ["O", 0.638, 0.9137, 0.7603], ["O", 0.2174, 0.4966, 0.5318], ["O", 0.0922, 0.1342, 0.5992], ["O", 0.2119, 0.4771, 0.6167], ["Nb", 0.815, 0.9109, 0.6549], ["Ti", 0.9768, 0.7364, 0.5842], ["O", 0.83, 0.7554, 0.623], ["O", 0.6826, 0.419, 0.8052], ["O", 0.2019, 0.7895, 0.8092], ["O", 0.4827, 0.2965, 0.7577], ["O", 0.9758, 0.5893, 0.6142], ["O", 0.5985, 0.8453, 0.537], ["O", 0.7425, 0.3155, 0.9505], ["O", 0.1096, 0.0792, 0.8832], ["Ti", 0.7621, 0.1223, 0.5917], ["O", 0.247, 0.5161, 0.9534], ["O", 0.9074, 0.3969, 0.9994], ["Ti", 0.3146, 0.0185, 0.673], ["O", 0.0182, 0.3732, 0.5692], ["Nb", 0.8144, 0.521, 0.8082], ["O", 0.6676, 0.0048, 0.8902], ["O", 0.3838, 0.1407, 0.6432], ["Ti", 0.1635, 0.6361, 0.9255], ["O", 0.5683, 0.2154, 0.8582], ["O", 0.9926, 0.9119, 0.6772], ["O", 0.4242, 0.8255, 0.7548], ["O", 0.5916, 0.2922, 0.6806], ["O", 0.6093, 0.2122, 0.6037], ["O", 0.4121, 0.8724, 0.6686], ["O", 0.7959, 0.7859, 0.8919], ["O", 0.0411, 0.3075, 0.6533], ["O", 0.1105, 0.6847, 0.9784], ["O", 0.0891, 0.7725, 0.7412], ["Ti", 0.3155, 0.7754, 0.6311], ["O", 0.6791, 0.0888, 0.5385], ["Nb", 0.7447, 0.7897, 0.7477], ["O", 0.0093, 0.6233, 0.9089], ["O", 0.2315, 0.9383, 0.6313], ["O", 0.4499, 0.4468, 0.4721], ["Ti", 0.5178, 0.408, 0.7956], ["O", 0.4565, 0.0634, 0.7136], ["Ti", 0.4513, 0.2135, 0.5961], ["O", 0.8127, 0.2738, 0.6235], ["O", 0.3164, 0.3053, 0.6898], ["O", 0.8236, 0.7621, 0.6974], ["O", 0.4174, 0.4033, 0.84], ["O", 0.9824, 0.1747, 0.8164], ["Ti", 0.0532, 0.3127, 0.7946], ["O", 0.6504, 0.1629, 0.4466], ["O", 0.0236, 0.8817, 0.5957], ["O", 0.4854, 0.0066, 0.4758], ["O", 0.1437, 0.0903, 0.6815], ["O", 0.8657, 0.8679, 0.7802], ["Ti", 0.5053, 0.5532, 0.5934], ["O", 0.6356, 0.4543, 0.5942], ["O", 0.8754, 0.0682, 0.8862], ["Ti", 0.9108, 0.0446, 0.7857], ["Ti", 0.1446, 0.3157, 0.6936], ["Ti", 0.0414, 0.8045, 0.8016], ["O", 0.2393, 0.9481, 0.7254], ["O", 0.4929, 0.5582, 0.7785], ["O", 0.5821, 0.4306, 0.8986], ["Nb", 0.9925, 0.2037, 0.8864], ["O", 0.9347, 0.6057, 0.4755], ["O", 0.9995, 0.8862, 0.4727], ["Ti", 0.737, 0.4225, 0.9065], ["Ti", 0.9189, 0.6967, 0.8723], ["O", 0.1834, 0.4802, 0.6958], ["Ti", 0.5269, 0.9073, 0.7184], ["Ti", 0.3385, 0.4687, 0.6584], ["Ti", 0.4583, 0.6418, 0.733], ["O", 0.7561, 0.9349, 0.9667], ["O", 0.396, 0.6241, 0.6329], ["O", 0.182, 0.7132, 0.6567], ["Nb", 0.2461, 0.4061, 0.8565], ["O", 0.4035, 0.2984, 0.5501], ["Ti", 0.2764, 0.6616, 0.5354], ["O", 0.126, 0.5812, 0.431], ["Ti", 0.0699, 0.9808, 0.7204], ["Ti", 0.8676, 0.6127, 0.6606], ["Ti", 0.7034, 0.7917, 0.5758], ["Ti", 0.6832, 0.3625, 0.6371], ["Ti", 0.0759, 0.0064, 0.6297], ["O", 0.1037, 0.6706, 0.5555], ["O", 0.7421, 0.6454, 0.7767], ["O", 0.208, 0.7882, 0.9097], ["O", 0.9766, 0.5881, 0.6996], ["O", 0.3849, 0.3674, 0.9959], ["O", 0.0628, 0.9678, 0.7829], ["O", 0.7574, 0.0902, 0.809], ["O", 0.0167, 0.8376, 0.859], ["O", 0.9493, 0.6606, 0.8162], ["O", 0.7639, 0.5296, 0.9499], ["O", 0.8528, 0.754, 0.5447], ["O", 0.883, 0.1625, 0.5628], ["O", 0.078, 0.2733, 0.7419], ["O", 0.8533, 0.3749, 0.4493], ["Nb", 0.5474, 0.003, 0.5295], ["O", 0.1222, 0.1075, 0.4523], ["O", 0.6092, 0.6274, 0.4465], ["O", 0.4986, 0.2367, 0.9434], ["O", 0.7718, 0.8001, 0.4652], ["O", 0.075, 0.3354, 0.8624], ["O", 0.4352, 0.3937, 0.6229], ["O", 0.6158, 0.1124, 0.9955], ["O", 0.2608, 0.2923, 0.4802], ["O", 0.9722, 0.9043, 0.9367], ["O", 0.1998, 0.9934, 0.9565], ["O", 0.8808, 0.0573, 0.6349], ["O", 0.5893, 0.7346, 0.7151], ["Ti", 0.9771, 0.2538, 0.6023], ["O", 0.7649, 0.494, 0.6627], ["O", 0.929, 0.0749, 0.734], ["Ti", 0.8019, 0.9324, 0.9136], ["O", 0.377, 0.8694, 0.9901], ["O", 0.4422, 0.0643, 0.5674], ["Ti", 0.4755, 0.3033, 0.8952], ["O", 0.3064, 0.3015, 0.8962], ["O", 0.683, 0.9461, 0.6843], ["O", 0.6056, 0.6871, 0.5969], ["O", 0.8135, 0.5422, 0.8655], ["O", 0.2851, 0.6631, 0.733], ["O", 0.3137, 0.7723, 0.5754], ["Ti", 0.4641, 0.235, 0.7056], ["Nb", 0.1106, 0.9262, 0.9103], ["Nb", 0.7179, 0.1386, 0.8604], ["O", 0.4446, 0.5185, 0.6991], ["O", 0.8204, 0.2829, 0.8753], ["O", 0.7188, 0.9406, 0.6022], ["Ti", 0.3446, 0.3959, 0.5117], ["O", 0.0054, 0.2356, 0.9424], ["O", 0.9347, 0.4249, 0.7888], ["Ti", 0.1054, 0.5038, 0.5797], ["Ti", 0.1315, 0.6395, 0.7027], ["Ti", 0.2603, 0.8112, 0.758], ["O", 0.4218, 0.5688, 0.5461], ["O", 0.2714, 0.723, 0.4844], ["O", 0.2183, 0.5557, 0.8747]]}, "structure_after_r2scan": {"lattice_angstrom": [[11.229, 0.0, 0.0], [0.0, 11.229, 0.0], [0.0, 0.0, 32.61]], "sites_fractional": [["Ge", 0.0294, 0.9969, 0.4309], ["Ge", 0.2079, 0.2405, 0.434], ["Ge", 0.9314, 0.4808, 0.4351], ["Ge", 0.2398, 0.6968, 0.4285], ["Ge", 0.5334, 0.0551, 0.4264], ["Ge", 0.7536, 0.2539, 0.4219], ["Ge", 0.5194, 0.5082, 0.4261], ["Ge", 0.7038, 0.73, 0.4208], ["Ge", 0.3609, 0.1371, 0.3894], ["Ge", 0.3844, 0.6172, 0.3822], ["Ge", 0.8881, 0.1173, 0.3873], ["Ge", 0.8554, 0.619, 0.3834], ["Si", 0.1276, 0.4299, 0.4059], ["Si", 0.1367, 0.8611, 0.3887], ["Si", 0.627, 0.3747, 0.3821], ["Si", 0.62, 0.8932, 0.3849], ["Si", 0.252, 0.9944, 0.3458], ["Si", 0.2447, 0.4942, 0.3454], ["Si", 0.7547, 0.0018, 0.3444], ["Si", 0.7436, 0.4961, 0.3402], ["Ge", 0.0159, 0.2656, 0.3495], ["Ge", 0.9987, 0.7482, 0.3457], ["Ge", 0.4946, 0.2503, 0.3438], ["Ge", 0.5027, 0.7584, 0.3435], ["Ge", 0.1264, 0.1236, 0.3013], ["Ge", 0.3736, 0.3764, 0.3013], ["Ge", 0.1264, 0.6236, 0.3013], ["Ge", 0.3736, 0.8764, 0.3013], ["Ge", 0.6264, 0.1236, 0.3013], ["Ge", 0.8736, 0.3764, 0.3013], ["Ge", 0.6264, 0.6236, 0.3013], ["Ge", 0.8736, 0.8764, 0.3013], ["Ge", 0.0014, 0.9986, 0.2573], ["Ge", 0.2486, 0.2514, 0.2573], ["Ge", 0.0014, 0.4986, 0.2573], ["Ge", 0.2486, 0.7514, 0.2573], ["Ge", 0.5014, 0.9986, 0.2573], ["Ge", 0.7486, 0.2514, 0.2573], ["Ge", 0.5014, 0.4986, 0.2573], ["Ge", 0.7486, 0.7514, 0.2573], ["Ge", 0.3736, 0.1236, 0.2143], ["Ge", 0.3736, 0.6236, 0.2143], ["Ge", 0.8736, 0.1236, 0.2143], ["Ge", 0.8736, 0.6236, 0.2143], ["Si", 0.1264, 0.3764, 0.2143], ["Si", 0.1264, 0.8764, 0.2143], ["Si", 0.6264, 0.3764, 0.2143], ["Si", 0.6264, 0.8764, 0.2143], ["Si", 0.2486, 0.9986, 0.1722], ["Si", 0.2486, 0.4986, 0.1722], ["Si", 0.7486, 0.9986, 0.1722], ["Si", 0.7486, 0.4986, 0.1722], ["Ge", 0.0014, 0.2514, 0.1722], ["Ge", 0.0014, 0.7514, 0.1722], ["Ge", 0.5014, 0.2514, 0.1722], ["Ge", 0.5014, 0.7514, 0.1722], ["Ge", 0.1264, 0.1236, 0.1291], ["Ge", 0.3736, 0.3764, 0.1291], ["Ge", 0.1264, 0.6236, 0.1291], ["Ge", 0.3736, 0.8764, 0.1291], ["Ge", 0.6264, 0.1236, 0.1291], ["Ge", 0.8736, 0.3764, 0.1291], ["Ge", 0.6264, 0.6236, 0.1291], ["Ge", 0.8736, 0.8764, 0.1291], ["Ge", 0.0, 0.0023, 0.0856], ["Ge", 0.249, 0.2489, 0.0842], ["Ge", 0.0018, 0.5022, 0.082], ["Ge", 0.2507, 0.7487, 0.0865], ["Ge", 0.4916, 0.0045, 0.0862], ["Ge", 0.7525, 0.2499, 0.0834], ["Ge", 0.5085, 0.4957, 0.0836], ["Ge", 0.7548, 0.7461, 0.0864], ["Ge", 0.367, 0.1207, 0.0388], ["Ge", 0.3674, 0.6108, 0.0422], ["Ge", 0.8732, 0.1168, 0.0388], ["Ge", 0.8458, 0.6065, 0.0369], ["Si", 0.1349, 0.3758, 0.04], ["Si", 0.1293, 0.8796, 0.0462], ["Si", 0.6315, 0.3712, 0.0382], ["Si", 0.6298, 0.8797, 0.0501], ["Si", 0.268, 0.9659, 0.001], ["Si", 0.2826, 0.4623, 0.9974], ["Si", 0.7128, 0.0162, 0.0049], ["Si", 0.7683, 0.4233, 0.9848], ["Ge", 0.9928, 0.2628, 0.9985], ["Ge", 0.0109, 0.7306, 0.0151], ["Ge", 0.5048, 0.2407, 0.9989], ["Ge", 0.4757, 0.7772, 0.0161], ["O", 0.203, 0.3807, 0.8], ["Ti", 0.9081, 0.7582, 0.4863], ["O", 0.6403, 0.9138, 0.7597], ["O", 0.2252, 0.4954, 0.5305], ["O", 0.0944, 0.1333, 0.5983], ["O", 0.2185, 0.4757, 0.6151], ["Nb", 0.8176, 0.9087, 0.6536], ["Ti", 0.9834, 0.7348, 0.5822], ["O", 0.8369, 0.7543, 0.6215], ["O", 0.6813, 0.4195, 0.8046], ["O", 0.1967, 0.7844, 0.8086], ["O", 0.4834, 0.3006, 0.7557], ["O", 0.9813, 0.5877, 0.6121], ["O", 0.6012, 0.8429, 0.5366], ["O", 0.7405, 0.3147, 0.9507], ["O", 0.1053, 0.0755, 0.8826], ["Ti", 0.7679, 0.1211, 0.5897], ["O", 0.2494, 0.5142, 0.9528], ["O", 0.9066, 0.3962, 0.9971], ["Ti", 0.3154, 0.0194, 0.6726], ["O", 0.0243, 0.3726, 0.5676], ["Nb", 0.814, 0.5205, 0.8072], ["O", 0.6707, 0.993, 0.8871], ["O", 0.3871, 0.1411, 0.6435], ["Ti", 0.1646, 0.6354, 0.9268], ["O", 0.572, 0.2082, 0.8594], ["O", 0.9929, 0.9087, 0.6749], ["O", 0.4248, 0.8273, 0.7547], ["O", 0.595, 0.291, 0.6794], ["O", 0.6152, 0.2099, 0.6029], ["O", 0.4148, 0.8724, 0.6683], ["O", 0.7971, 0.7771, 0.8942], ["O", 0.0483, 0.3085, 0.652], ["O", 0.1118, 0.6799, 0.9786], ["O", 0.0923, 0.7841, 0.7372], ["Ti", 0.321, 0.7792, 0.6291], ["O", 0.6832, 0.0846, 0.5371], ["Nb", 0.7459, 0.7887, 0.746], ["O", 0.0117, 0.6161, 0.9084], ["O", 0.2378, 0.9381, 0.6297], ["O", 0.4485, 0.4475, 0.4699], ["Ti", 0.5169, 0.4109, 0.7943], ["O", 0.4573, 0.0648, 0.7132], ["Ti", 0.4564, 0.2099, 0.5951], ["O", 0.8184, 0.2736, 0.6221], ["O", 0.319, 0.308, 0.6887], ["O", 0.8251, 0.7592, 0.6958], ["O", 0.418, 0.3985, 0.8381], ["O", 0.9856, 0.1757, 0.8143], ["Ti", 0.0556, 0.314, 0.7932], ["O", 0.6394, 0.1612, 0.446], ["O", 0.0312, 0.8789, 0.5944], ["O", 0.4856, 0.0011, 0.4756], ["O", 0.146, 0.0814, 0.6798], ["O", 0.8676, 0.8653, 0.7785], ["Ti", 0.5123, 0.5511, 0.592], ["O", 0.6416, 0.4497, 0.5918], ["O", 0.8742, 0.066, 0.8872], ["Ti", 0.9147, 0.0462, 0.7841], ["Ti", 0.1498, 0.3246, 0.6929], ["Ti", 0.0354, 0.8053, 0.8042], ["O", 0.2433, 0.9515, 0.7265], ["O", 0.4925, 0.5634, 0.779], ["O", 0.5802, 0.4284, 0.8982], ["Nb", 0.9919, 0.204, 0.8865], ["O", 0.9378, 0.6049, 0.4728], ["O", 0.9973, 0.8881, 0.471], ["Ti", 0.7357, 0.4187, 0.907], ["Ti", 0.9171, 0.6888, 0.8733], ["O", 0.1901, 0.4866, 0.694], ["Ti", 0.5277, 0.9093, 0.7187], ["Ti", 0.3449, 0.4759, 0.6567], ["Ti", 0.4588, 0.6459, 0.7333], ["O", 0.7552, 0.9358, 0.9661], ["O", 0.4022, 0.626, 0.6312], ["O", 0.1867, 0.7142, 0.6543], ["Nb", 0.2466, 0.4059, 0.8564], ["O", 0.4159, 0.3009, 0.5508], ["Ti", 0.2842, 0.6595, 0.5333], ["O", 0.1591, 0.5572, 0.4317], ["Ti", 0.0718, 0.9693, 0.7201], ["Ti", 0.8723, 0.6117, 0.6582], ["Ti", 0.7099, 0.7892, 0.5737], ["Ti", 0.686, 0.3599, 0.6352], ["Ti", 0.0793, 0.0051, 0.6287], ["O", 0.1115, 0.6686, 0.5541], ["O", 0.7433, 0.6433, 0.7744], ["O", 0.206, 0.7891, 0.9094], ["O", 0.9826, 0.5905, 0.6973], ["O", 0.3889, 0.3707, 0.9956], ["O", 0.0633, 0.9667, 0.7831], ["O", 0.7619, 0.0878, 0.8078], ["O", 0.0107, 0.8354, 0.8589], ["O", 0.9464, 0.6598, 0.8158], ["O", 0.76, 0.5278, 0.9491], ["O", 0.8589, 0.7539, 0.5432], ["O", 0.8882, 0.1632, 0.5611], ["O", 0.0818, 0.276, 0.7403], ["O", 0.8274, 0.368, 0.4528], ["Nb", 0.5503, 0.0003, 0.5282], ["O", 0.1172, 0.1171, 0.4506], ["O", 0.6093, 0.6261, 0.446], ["O", 0.4965, 0.2352, 0.9434], ["O", 0.77, 0.7968, 0.4651], ["O", 0.0782, 0.3332, 0.8621], ["O", 0.4451, 0.3976, 0.6237], ["O", 0.6157, 0.1121, 0.9941], ["O", 0.269, 0.282, 0.4828], ["O", 0.9744, 0.902, 0.9373], ["O", 0.2005, 0.9985, 0.9581], ["O", 0.8845, 0.0554, 0.6328], ["O", 0.5897, 0.7372, 0.7145], ["Ti", 0.9819, 0.2547, 0.6013], ["O", 0.7691, 0.4936, 0.6603], ["O", 0.9345, 0.07, 0.7319], ["Ti", 0.8033, 0.9273, 0.9138], ["O", 0.3752, 0.8722, 0.9898], ["O", 0.4477, 0.0626, 0.5674], ["Ti", 0.477, 0.2996, 0.8953], ["O", 0.308, 0.3015, 0.8957], ["O", 0.6887, 0.9455, 0.6844], ["O", 0.6159, 0.6829, 0.5962], ["O", 0.8135, 0.5389, 0.8645], ["O", 0.2846, 0.6665, 0.733], ["O", 0.3206, 0.7727, 0.5736], ["Ti", 0.4661, 0.2362, 0.7041], ["Nb", 0.1143, 0.9289, 0.913], ["Nb", 0.7204, 0.131, 0.8598], ["O", 0.4467, 0.5238, 0.6992], ["O", 0.8223, 0.2781, 0.8752], ["O", 0.7236, 0.9372, 0.601], ["Ti", 0.3514, 0.3916, 0.5101], ["O", 0.0055, 0.2345, 0.9418], ["O", 0.9347, 0.4253, 0.7877], ["Ti", 0.1132, 0.5027, 0.5776], ["Ti", 0.1355, 0.6463, 0.7009], ["Ti", 0.2598, 0.8128, 0.7586], ["O", 0.43, 0.5692, 0.5452], ["O", 0.2784, 0.7167, 0.4823], ["O", 0.2217, 0.5551, 0.8743]]}, "definitions": "The barrier for holes is the channel's valence edge less the insulator's, and that for electrons is the insulator's conduction edge less the channel's. By our own rule, the glass's valence edge passes over one filled level for every 20 anions, which in oxides usually puts it 0.2 to 0.7 eV under the highest, and with nitrogen can put it further. Its conduction edge passes over up to as many empty levels that are spread over fewer than ten atoms.", "run_times": ["r²SCAN and HSE06 on the channel's crystal in our DFT code (8 atoms): 227 s on 16 vCPUs (AMD EPYC).", "melt, quench and vibrations of the glass with PET-MAD, 6 runs (93 atoms): 1,350 to 1,424 s each on 4 vCPUs (AMD EPYC).", "r²SCAN relaxation of the glass in our DFT code, 6 runs (93 atoms): 85 to 488 s each on 16 vCPUs (AMD EPYC, Intel Xeon).", "levels of the glass in our DFT code, once with HSE06 and twice with dielectric-dependent PBE0, 6 runs (93 atoms): 209 to 400 s each on 16 vCPUs (AMD EPYC, Intel Xeon).", "melt and quench of the insulator on the channel with PET-MAD, 10 runs (228 atoms): 442 to 1,619 s each on 16 vCPUs (AMD EPYC, Intel Xeon).", "r²SCAN relaxation of the stack in our DFT code, 10 runs (228 atoms): 303 to 795 s each on 16 vCPUs (Intel Xeon)."]}